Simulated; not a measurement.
{"formula": "CeCu2Ge2", "space_group": "I4/mmm", "property": "surface energy and work function", "of": {"face": "(0 0 1)", "termination": "half a plane of Ce, with Ge at 1.26 Å beneath it as cut"}, "method": {"name": "r²SCAN on a slab", "program": "dft", "known_error": "In our r²SCAN tests on four faces of Fe and Ni, work functions were 0.25 to 1.0 eV too low, and Fe's mean surface energy matched measurement; other magnets' are untested."}, "notes": ["The slab was started in the crystal's magnetic order, and no other was tried at the face.", "Its f electrons can settle in other orbitals than the crystal's, which isn't checked directly. In our tests that moved a metal's surface energy by about 0.1 J/m², and made an oxide's far too high.", "The surface stress is rough: in our test on one face of a metal, it went from 0.8 to 1.9 N/m with the mesh and the thickness.", "The moments are sizes, for each element's outermost atoms, however deep those lie. Each is within a sphere whose radius is about 0.4 of its atom's shortest bond, so a change in that bond at the face changes the value by that alone.", "The cut leaves half of one plane on each side, and a face that ends in a whole plane can have very different values.", "The cut breaks 23.3 Ce–Cu (3.29 Å), 23.3 Ce–Ge (3.19 Å) and 5.8 Ge–Ge (2.52 Å) bonds per nm², for the two new faces together.", "The slab is bare and stoichiometric. A learned potential (PET-OMat) chose its cut and starting positions, from which r²SCAN relaxed it. A reconstruction may have been missed, and no other thickness was tried.", "The remaining notes are on the crystal's structure and ground state.", "r²SCAN leaves the 4f electron of trivalent Ce at the Fermi level, which can make an insulator a metal. A partly filled 4f shell has several states in r²SCAN, and a calculation can end in one that is up to 0.1 eV per atom above the lowest.", "r²SCAN can give a metal moments that are too large, or that the real one lacks, and can choose the wrong order."], "caution": "Some of these results are doubtful; see the notes after them.", "structure": {"cell": {"a": 4.145, "c": 10.219}, "sites": [["Ce", "2a", 0, 0, 0], ["Cu", "4d", 0, 0.5, 0.25], ["Ge", "4e", 0, 0, 0.3769]], "relaxed_in": "r²SCAN", "starting_structure": "a calculated one from the Materials Project", "slab": {"atoms": 20, "thickness_A": 10.2, "surface_cell": {"a": 4.14, "b": 8.29, "gamma": 90.0}}}, "values": {"surface_energy_J_per_m2": 1.48, "work_function_eV": 2.57, "tensile_surface_stress_averaged_over_directions_N_per_m": 0.3, "outer_atoms_move_out_from_slab_middle_A": {"Ce": -0.4}, "moment_within_spheres_of_topmost_atoms_μB": {"Ce": 0.99}, "their_moment_within_spheres_in_the_crystal_μB": {"Ce": 0.89}}, "ground_state": {"method": "r²SCAN", "program": "dft", "energy_above_hull_meV_per_atom": 0, "magnetic_order": "antiferromagnetic"}, "notes_on_the_results": {"notes": ["Those differ slightly, which adds to the error of any difference between the runs, and can by itself fail a check.", "The remaining notes are on the crystal's structure and ground state.", "Learned potentials relaxed some other structures of this formula and put them higher, and DFT didn't calculate them, so one may still be lower."]}, "run_times": {"this_property": ["The learned potential PET-OMat, first guess at the structure, which DFT may not use (10 atoms): 10 s on 4 vCPUs (AMD EPYC).", "The learned potential PET-OMat, screening and relaxations of candidate slabs, 3 runs (at most 96 atoms): from 38 s (1 face) to 4.0 min (12 faces) on 16 vCPUs, summing to 5.8 min.", "r²SCAN relaxation in a fixed cell, 2 runs (spin-polarised, cell with vacuum, 5 steps): 2.4 min (20 atoms, 45 k-points) and 4.2 min (40 atoms, 35 k-points) on 16 vCPUs (AMD EPYC).", "r²SCAN single point, 6 runs (spin-polarised): from 1.9 min (10 atoms, 1,274 k-points) to 6.4 min (40 atoms, 70 k-points, cell with vacuum) on 16 vCPUs, summing to 18 min.", "r²SCAN relaxation in a fixed cell, with its SCF unconverged, 2 runs (20 atoms, spin-polarised, cell with vacuum): 8.9 min (45 k-points) and 14 min (81 k-points) on 16 vCPUs (AMD EPYC).", "r²SCAN relaxation in a fixed cell, 2 runs (20 atoms, spin-polarised, cell with vacuum): 20 min (45 k-points, 4 steps) and 50 min (81 k-points, 5 steps) on 32 vCPUs (AMD EPYC).", "r²SCAN single point, with its SCF unconverged, 2 runs (20 atoms, spin-polarised, cell with vacuum): 18 min (98 k-points) and 24 min (196 k-points) on 16 vCPUs (AMD EPYC).", "r²SCAN single point, 2 runs (20 atoms, spin-polarised, cell with vacuum): 21 min (98 k-points) and 47 min (196 k-points) on 32 vCPUs.", "Together these used 99 vCPU-hours.", "These runs were for 4 cuts of its faces together."]}}